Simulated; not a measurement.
{"formula": "Rh3Pt2Ga3", "space_group": "Immm", "property": "plasma frequency and Fermi velocity", "method": {"name": "r²SCAN", "program": "The DFT code and BoltzTraP2 26.3.1", "known_error": "In our tests on 28 metals, its plasma frequencies missed the measured ones by 13% in the median and were mostly too high, most of all in the magnets Fe and FeSn, at 1.7 and 2.6 times the measured."}, "notes": ["BoltzTraP2 interpolated the bands from 312 irreducible k-points. The sums over the Fermi surface are at 300 K, without spin–orbit coupling. The plasma frequency is Drude's, unscreened. All electrons are taken to have one mean free path λ, which isn't calculated. Correlations that make electrons heavier are left out."], "structure": {"cell": {"a": 2.998, "b": 4.326, "c": 17.452}, "sites": [["Rh", "2a", 0, 0, 0], ["Rh", "4j", 0.5, 0, 0.3824], ["Pt", "4i", 0, 0, 0.2348], ["Ga", "2c", 0.5, 0.5, 0], ["Ga", "4j", 0.5, 0, 0.1199]], "relaxed_in": "r²SCAN", "starting_structure": "a calculated one from the Alexandria database"}, "values": {"plasma_frequency_eV": 3.97, "rms_fermi_velocity_1e5_m_per_s": 3.6, "resistivity_times_mean_free_path_1e-16_ohm_m2": 13.1, "lowest_plasma_frequency_eV": 3.77, "highest_plasma_frequency_eV": 4.15, "resistivity_times_mean_free_path_along_best_axis_1e-16_ohm_m2": 11.4, "resistivity_times_mean_free_path_along_worst_axis_1e-16_ohm_m2": 16.7}, "ground_state": {"method": "r²SCAN", "program": "dft", "energy_above_hull_meV_per_atom": 40, "magnetic_order": "none"}, "notes_on_the_results": {"notes": ["The plasma frequency is 4.15 eV along a, 3.99 along b and 3.77 along c, with a root mean square of 3.97. On their own k-mesh, these sums have 0.66 states per eV and atom at the Fermi level.", "The resistivity times λ is 11.4 × 10⁻¹⁶ Ω m² along b, 12.2 along a and 16.7 along c, with a harmonic mean of 13.1."]}, "run_times": {"this_property": ["r²SCAN single point with band energies (8 atoms, 405 k-points, bands at 120 k-points): 18 s on 4 vCPUs (AMD EPYC).", "r²SCAN single point with band energies, 2 runs (8 atoms, 405 k-points): 8 s (bands at 312 k-points) and 15 s (bands at 320 k-points) on 16 vCPUs (AMD EPYC).", "BoltzTraP2, band interpolation and Boltzmann transport, 2 runs (8 atoms, 6 bands): 7 s (120 irreducible k-points) and 8 s (312 irreducible k-points) on 4 vCPUs (AMD EPYC).", "Together these used 8.3 vCPU-minutes."]}}